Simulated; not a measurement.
{"property": "how strain changes a hop's barrier", "host": "bixbyite Sc2O3", "formula": "Sc2O3", "defect": "an interstitial W", "symbol": "W_i", "method": "Plane-wave PAW DFT, in a supercell of 160 sites with one k-point away from Γ, Gaussian smearing of 0.01 eV and no symmetry, at 0 K and without vibrations, dispersion or spin–orbit coupling. The starts are the lowest form and the highest saddle of the lowest path for long-range travel that a search with elastic bands had found in r²SCAN, without strain and with an older build. r²SCAN relaxed the atoms to 0.005 eV/Å without strain, and to 0.01 at each strain of the series. The saddle, to twice those forces, came from a minimum-mode search that tested its curvature and order once but not its ends, and was mostly followed by relaxations across that mode and our own Newton steps along it. HSE06 and PBEsol each moved the atoms again, without strain. Each method has its own lattice and elastic constants, and its cutoff's middle is 570 eV in r²SCAN, 510 eV in HSE06 and 510 eV in PBEsol. Each relaxed cell was searched for lower electronic states, with an open shell's net spin held. A strained one starts from the unstrained structure and magnetic order, so another form may come lower under strain. Dipoles come from the stress less the perfect supercell's, averaged over the defect's own symmetry. Charged formation energies have Kumagai and Oba's correction, with r²SCAN's static permittivity and its slope in the strain. Their dipoles take the band edge's own slope, in place of the program's estimated offset. A barrier is a plain difference of energies.", "known_error": "This kind missed its check against measurements. The main methods missed five measured migration volumes, all small, by 93% of their mean size on average. Only one was in a host with a gap, germanium, where r²SCAN has the right sign but over twice the size. No saddle's anisotropy was checked. A migration volume can depend on the supercell's size, mostly in oxides and Ge. In r²SCAN a larger supercell changed 13 of 77 migration volumes by over 10% and 0.5 Å³, with a median of 19% among those. Ten of them were among the 32 in oxides, and two among the five in Ge.", "definitions": "Strain and stress are positive in tension. The conventional cell's a lies along x and its b in the plane of x and y, and tensors are listed as xx, yy, zz, yz, xz and xy. The elastic dipole is minus the formation energy's slope in the strain, with the atoms' chemical potentials fixed. The relaxation volume is that energy's slope in the pressure, where 1 Å³ is 6.24 meV/GPa. It's the crystal's change of volume at a fixed number of sites. An atom's listed neighbours are only its nearest, and may leave out bonds that are over about a tenth longer. A charged defect's values depend on where its electrons go, and have the Fermi level tied to the valence band's top unless they name the conduction band. Where a strain splits either edge, dipoles and slopes take its mean. The barrier is the saddle's energy over the lowest form's, which needn't lie beside it, and leaves out the defect's formation. The migration dipole is the saddle's less the mean over the lowest form's orientations, and a positive migration volume means that pressure raises the barrier. Under biaxial strain the crystal is a film on the named plane with a free face, and under uniaxial stress a bar along the named direction with free sides, both by linear elasticity. Slopes are for the printed orientation under each equivalent plane or direction. The series takes at each sign the one that lowers the energy most, as if the defect could turn, and does so for the form and the saddle separately, so it gives the easiest copy of this hop, which needn't be enough for long-range travel. The barrier's slopes hold only while a strain splits the lowest form's orientations by less than kT.", "notes": ["This charge needn't be the stable one at a given Fermi level.", "The series changes the barrier by more than the margin at which the search met another saddle on this path and another form. No such rival was strained, so at the larger strains this needn't be the barrier to travel.", "All the methods share a supercell and k-point that needn't have the host's symmetry. Where an unpaired electron has nearly equal orbitals to choose from, that can pick one or turn the dipole.", "In PBEsol the dipole of the lowest form has other axes than in r²SCAN, so that state has turned or taken another distortion."], "host_crystal": {"space_group": "Ia-3", "a_b_c_Å": {"r²SCAN": [9.834, 9.834, 9.834], "HSE06": [9.825, 9.825, 9.825], "PBEsol": [9.788, 9.788, 9.788]}, "volume_per_atom_Å3": {"r²SCAN": 11.89, "HSE06": 11.85, "PBEsol": 11.72}, "bulk_modulus_GPa": {"r²SCAN": 182, "HSE06": 182, "PBEsol": 179}, "elastic_constants_in_r²SCAN_GPa": {"C11": 288, "C12": 129, "C44": 93}, "band_gap_eV": {"r²SCAN": 4.44, "HSE06": 5.71, "PBEsol": 3.86}, "gap_under_pressure_meV_per_GPa": {"r²SCAN": 8.3, "HSE06": 8.1, "PBEsol": 6.1}}, "lowest_form": {"charge": 2, "net_spin_μB": 2, "structure_in_r²SCAN": {"point_group_within_0.04_Å": "-1", "in_words": "One W lies between the sites, with 6 O at 2.10 to 2.12 Å and 6 Sc at 2.65 to 2.72 Å. The largest moments, in μB, are 1.25 on W.", "nearest_atoms_Å": ["W 0.00 0.00 0.00", "O 1.16 -1.01 -1.44", "O -1.16 1.01 1.44", "O 1.06 -1.42 1.17", "O -1.45 -1.14 -1.05", "O 1.45 1.14 1.05", "O -1.06 1.42 -1.17", "Sc 0.00 -2.63 -0.35", "Sc 0.00 2.63 0.35", "Sc -2.70 0.35 -0.03", "Sc -0.37 0.00 -2.70", "Sc 2.70 -0.35 0.03", "Sc 0.37 0.00 2.70"]}, "Bader_charges_and_volumes_in_r²SCAN": "W +1.53 e and 13.3 Å³; the perfect host's O -1.40 e and 14.1 Å³; the perfect host's Sc +2.10 e and 8.6 Å³", "elastic_dipole_eV": {"r²SCAN": [17.0, 14.2, 16.6, -1.0, 1.0, 0.4], "HSE06": [16.7, 13.9, 16.3, -0.8, 1.2, 0.2], "PBEsol": [14.4, 15.6, 16.5, 0.3, -0.3, 1.2]}, "relaxation_volume_Å3": {"r²SCAN": 14.0, "HSE06": 13.7, "PBEsol": 13.9}, "relaxation_volume_with_the_Fermi_level_at_the_conduction_band_Å3": {"r²SCAN": 16.6, "HSE06": 16.3, "PBEsol": 15.8}}, "saddle": {"charge": 2, "net_spin_μB": 2, "structure_in_r²SCAN": {"point_group_within_0.04_Å": "1", "in_words": "One W lies between the sites, with 3 O at 1.92 to 2.07 Å, 1 O at 2.23 Å, 1 Sc at 2.45 Å and 1 Sc at 2.65 Å. One Sc lies between the sites, with 1 O at 1.97 Å, 3 O at 2.13 to 2.15 Å, 1 O at 2.32 Å and 1 W at 2.45 Å. A site of Sc, which in the perfect crystal has 6 neighbours at a mean 2.12 Å, is empty, with 1 O at 1.81 Å, 3 O at 2.02 to 2.12 Å and 2 O at 2.49 to 2.62 Å from its middle. The host's other largest moves are O by 0.52 Å, O by 0.37 Å and O by 0.35 Å. The largest moments, in μB, are 1.30 on W.", "nearest_atoms_Å": ["W 0.47 -0.86 0.93", "Sc -0.10 0.73 -0.84", "O -1.32 1.13 1.09", "O -1.21 -1.66 1.41", "O -1.37 2.00 -1.63", "O -1.40 -0.84 -1.53", "O 1.25 -0.91 -0.97", "O 1.25 1.06 0.79", "O 1.01 -3.01 1.16", "Sc -0.04 -2.47 2.98"]}, "Bader_charges_and_volumes_in_r²SCAN": "W +1.53 e and 14.2 Å³; Sc +1.83 e and 9.4 Å³", "elastic_dipole_eV": {"r²SCAN": [20.0, 5.2, 16.5, -5.9, 3.8, -3.3], "HSE06": [20.7, 5.2, 15.1, -7.3, 3.3, -0.9], "PBEsol": [21.1, 4.3, 12.0, -6.6, 3.1, 0.8]}, "relaxation_volume_Å3": {"r²SCAN": 12.2, "HSE06": 12.0, "PBEsol": 11.2}, "relaxation_volume_with_the_Fermi_level_at_the_conduction_band_Å3": {"r²SCAN": 14.9, "HSE06": 14.6, "PBEsol": 13.1}}, "hop": {"largest_moves_between_its_ends": "Sc by (1.4, 1.1, -1.0) Å and W by (-1.3, 0.8, -0.5) Å", "barrier_eV": {"r²SCAN": 2.75, "HSE06": 2.91, "PBEsol": 2.82}, "migration_dipole_eV": {"r²SCAN": [4.1, -10.7, 0.6, -5.9, 3.8, -3.3], "HSE06": [5.1, -10.4, -0.5, -7.3, 3.3, -0.9], "PBEsol": [5.6, -11.2, -3.4, -6.6, 3.1, 0.8]}, "migration_volume_Å3": {"r²SCAN": -1.8, "HSE06": -1.7, "PBEsol": -2.7}, "slopes_of_the_barrier": {"meV_per_%_of_biaxial_strain": {"(0 0 1)": {"r²SCAN": 72, "HSE06": 49, "PBEsol": 24}, "(0 1 0)": {"r²SCAN": -144, "HSE06": -136, "PBEsol": -125}, "(1 0 0)": {"r²SCAN": 138, "HSE06": 154, "PBEsol": 198}}, "meV_per_%_of_strain_under_uniaxial_stress": {"[1 1 0]": {"r²SCAN": 68, "HSE06": 30, "PBEsol": 0}, "[1 -1 0]": {"r²SCAN": -13, "HSE06": 8, "PBEsol": 19}, "[1 0 -1]": {"r²SCAN": -8, "HSE06": -11, "PBEsol": -9}, "[1 0 1]": {"r²SCAN": -102, "HSE06": -93, "PBEsol": -85}, "[0 1 -1]": {"r²SCAN": -20, "HSE06": -31, "PBEsol": -7}, "[0 1 1]": {"r²SCAN": 125, "HSE06": 148, "PBEsol": 157}}}, "classical_rates_with_an_assumed_prefactor_of_1e13_per_s": {"at_400_°C": {"log10_of_hops_per_s": {"r²SCAN": -7.6, "HSE06": -8.8, "PBEsol": -8.1}, "factor_at_1_GPa_of_pressure": {"r²SCAN": 1.2, "HSE06": 1.2, "PBEsol": 1.3}, "range_of_the_methods_in_decades": 1.2}}}, "agreement_of_the_methods": "Each of the defect's volumes and slopes has 3 methods. Of the 14 that aren't close to zero, they differ on the sign of 2 (the uniaxial slope for the barrier on [1 1 0] and the uniaxial slope for the barrier on [1 -1 0]), and their range is a median 22% of the largest size.", "series_in_r²SCAN": {"hydrostatic_pressure": {"volume_change_%": [-1.5, 0.0, 1.5], "pressure_GPa": [2.83, 0.0, -2.64], "lowest_form": {"mean_distance_from_W_to_its_6_nearest_O_Å": [2.109, 2.115, 2.121]}, "saddle": {"mean_distance_from_W_to_its_3_nearest_O_Å": [2.018, 2.019, 2.019]}, "barrier_eV": [2.711, 2.747, 2.772]}, "biaxial_strain_on_(0 0 1)_unless_another_is_named": {"strain_%": [-2.0, -1.0, 0.0, 1.0, 2.0], "stress_GPa": [-6.42, -3.11, 0.0, 2.92, 5.64], "volume_change_per_unit_strain": 1.1, "lowest_form": {"plane": ["(1 0 0)", "(1 0 0)", null, "(0 1 0)", "(0 1 0)"], "mean_distance_from_W_to_its_6_nearest_O_Å": [2.106, 2.111, 2.115, 2.12, 2.124]}, "saddle": {"plane": ["(1 0 0)", "(1 0 0)", null, "(0 1 0)", "(0 1 0)"], "mean_distance_from_W_to_its_3_nearest_O_Å": [2.056, 2.032, 2.019, 2.015, 2.014]}, "barrier_eV": [2.447, 2.617, 2.747, 2.634, 2.518]}, "uniaxial_stress_along_[1 1 0]_unless_another_is_named": {"strain_%": [-1.0, 0.0, 1.0], "stress_GPa": [-2.34, 0.0, 2.25], "volume_change_per_unit_strain": 0.42, "lowest_form": {"direction": ["[0 1 1]", null, "[1 0 1]"], "mean_distance_from_W_to_its_6_nearest_O_Å": [2.111, 2.115, 2.119]}, "saddle": {"direction": ["[0 1 1]", null, "[1 0 1]"], "mean_distance_from_W_to_its_3_nearest_O_Å": [2.026, 2.019, 2.012]}, "barrier_eV": [2.636, 2.747, 2.668]}}, "run_times": ["r²SCAN relaxation and search for lower states of the perfect supercell, in the DFT code (160 atoms): 311 s on 8 vCPUs (AMD EPYC).", "r²SCAN relaxation and search for lower states, in the DFT code (161 atoms): 813 s on 8 vCPUs (AMD EPYC 9755).", "r²SCAN relaxations and searches for lower states under strain of the perfect supercell, in the DFT code, 5 runs (160 atoms): 551 to 1,122 s each on 8 vCPUs (AMD EPYC).", "r²SCAN relaxations and searches for lower states under strain, in the DFT code (161 atoms): 4,396 s on 8 vCPUs (AMD EPYC 9755).", "r²SCAN saddle search and search for lower states, in the DFT code (161 atoms): 3,016 s on 8 vCPUs (AMD EPYC 9755).", "r²SCAN saddle searches and searches for lower states under strain, in the DFT code (161 atoms): 8,150 s on 8 vCPUs (AMD EPYC 9755).", "HSE06 relaxation and search for lower states of the perfect supercell, in the DFT code (160 atoms): 33 s on one H200.", "HSE06 relaxation and search for lower states, in the DFT code (161 atoms): 50 s on one H100.", "HSE06 saddle search and search for lower states, in the DFT code (161 atoms): 214 s on one H100.", "PBEsol relaxation and search for lower states of the perfect supercell, in the DFT code (160 atoms): 114 s on 8 vCPUs (AMD EPYC).", "PBEsol relaxation and search for lower states, in the DFT code (161 atoms): 692 s on 8 vCPUs (AMD EPYC 9755).", "PBEsol saddle search and search for lower states, in the DFT code (161 atoms): 591 s on 8 vCPUs (AMD EPYC 9755)."]}